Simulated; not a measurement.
{"formula": "TiTaCrRu", "space_group": "P4mm", "property": "orbital make-up of the electronic states", "method": {"name": "r²SCAN, with Löwdin's projections of the states", "program": "our DFT code", "known_error": "In our tests on 61 crystals, our DFT code and VASP agreed within 0.05 eV on a centre and 1 point on a share nine times in ten, but another choice of orbitals often changes a share by 10 to 60% of itself, and typically moves a centre by 0.1 eV, or by 0.3 for an early metal's d and 0.7 for a metal's p."}, "notes": ["Our DFT code projects the states on free atoms' orbitals, made orthogonal by Löwdin's method, and our own script averages over energy, so counts and shares are approximate.", "A shell's centre is the mean energy of the middle 80% of its filled states, over all its element's atoms, and its marks are the means around their 10% and 90% points. Its count includes its share of the bonds, so a formally empty shell has one too.", "Energies are from the Fermi level, and states are counted down to −12 eV, or −17 for Ti 3d, Ta 5d and Cr 3d. A shell may have gaps between its marks, so its centre is a mean and needn't be a level. Weight in a distant band can pull a mark far out, and the centre too.", "Densities of states are of both spins, and are converged to about 5%, except beside narrow peaks and in dips. Those at the Fermi level are averaged over about 0.1 eV, so beside a steep edge they take in its tail.", "The rest of the states lies in shells that aren't named, such as most elements' outer s, or in no orbital, as between the atoms. Most metals' empty p shells aren't projected on, so their neighbours' counts and shares take in part of that weight.", "These states are calculated without spin–orbit coupling, which would split Ta 5d.", "The remaining notes are on the crystal's structure and ground state.", "r²SCAN puts the magnetic metals Cr, Fe and Co too low in energy beside many of their compounds, so one that has been made can seem unstable, most of all where that element is among its competing phases.", "r²SCAN can give a metal moments that are too large, or that the real one lacks, and can choose the wrong order."], "structure": {"cell": {"a": 3.081, "c": 6.22}, "sites": [["Ti", "1a", 0, 0, 0], ["Ta", "1a", 0, 0, 0.4912], ["Cr", "1b", 0.5, 0.5, 0.2442], ["Ru", "1b", 0.5, 0.5, 0.7487]], "relaxed_in": "r²SCAN", "starting_structure": "a calculated one from the Alexandria database"}, "values": {"filled_shells": {"Ti 3d": {"electrons_per_atom": 2.8, "centre_eV": -1.85, "lower_mark_eV": -3.9, "upper_mark_eV": -0.4}, "Ta 5d": {"electrons_per_atom": 3.9, "centre_eV": -2.72, "lower_mark_eV": -4.6, "upper_mark_eV": -0.8}, "Cr 3d": {"electrons_per_atom": 5.2, "centre_eV": -1.56, "lower_mark_eV": -3.3, "upper_mark_eV": -0.5}, "Ru 4d": {"electrons_per_atom": 7.3, "centre_eV": -2.94, "lower_mark_eV": -4.5, "upper_mark_eV": -1.3}}, "states_at_the_fermi_level_per_eV_per_atom": 0.47, "mean_states_per_eV_per_atom_in_ranges_from_the_fermi_level": {"−1.5 to 0 eV": 1.11, "−0.3 to 0 eV": 0.62, "0 to 0.3 eV": 0.38, "0 to 1.5 eV": 0.63}, "shares_at_the_fermi_level_percent": {"Cr 3d": 35, "Ti 3d": 21, "Ta 5d": 15, "Ru 4d": 11, "the rest": 17}, "states_at_the_fermi_level_per_eV_per_atom_of_its_element": {"Ti 3d": 0.39, "Ta 5d": 0.29, "Cr 3d": 0.66, "Ru 4d": 0.21}}, "ground_state": {"method": "r²SCAN", "program": "our DFT code", "energy_above_hull_meV_per_atom": 78, "magnetic_order": "ferromagnetic"}, "notes_on_the_results": {"notes": ["Within 1.5 eV of the Fermi level the density of states, per eV and atom and averaged over about 0.1 eV, is highest (1.63) at −1.40 eV. Within 1.5 eV of the Fermi level it is lowest (0.30) at +0.35 eV."]}, "run_times": {"this_property": ["Our DFT code, r²SCAN single point with density of states (4 atoms, 864 k-points, 4,851-point k-mesh for the density of states, spin-polarised): 2.7 min on 4 vCPUs (Intel Xeon)."]}}